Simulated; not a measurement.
{"formula": "Rb2CdH4", "space_group": "Pnma", "property": "orbital make-up of the electronic states", "method": {"name": "r²SCAN, with Löwdin's projections of the states", "program": "our DFT code", "known_error": "In our tests on 61 crystals, our DFT code and VASP agreed within 0.05 eV on a centre and 1 point on a share nine times in ten, but another choice of orbitals often changes a share by 10 to 60% of itself, and typically moves a centre by 0.1 eV, or by 0.3 for an early metal's d and 0.7 for a metal's p."}, "notes": ["Our DFT code projects the states on free atoms' orbitals, made orthogonal by Löwdin's method, and our own script averages over energy, so counts and shares are approximate.", "A shell's centre is the mean energy of the middle 80% of its filled states, over all its element's atoms, and its marks are the means around their 10% and 90% points. Its count includes its share of the bonds, so a formally empty shell has one too.", "In our tests against measurement (in arXiv:1505.05245 and arXiv:2007.11150), r²SCAN put the d states of Zn and Cd 1.6 to 3.2 eV too high.", "Energies are from the valence-band top, and states are counted down to −12 eV, or −17 for Rb 4p and Cd 4d. A shell may have gaps between its marks, so its centre is a mean and needn't be a level. Weight in a distant band can pull a mark far out, and the centre too.", "The shares of the highest filled and the lowest empty state are means over any states that are degenerate with them. Those within 0.3 eV can differ, since a flatter band nearby can outweigh that state.", "These states are calculated without spin–orbit coupling, which would split Rb 4p.", "The remaining notes are on the crystal's structure and ground state.", "The gap in r²SCAN is typically 20 to 30% too narrow, by our tests."], "caution": "Some of these results are doubtful; see the notes after them.", "values": {"filled_shells": {"Rb 4p": {"electrons_per_atom": 6.0, "centre_eV": -10.07, "lower_mark_eV": -10.3, "upper_mark_eV": -9.8}, "Cd 4d": {"electrons_per_atom": 10.0, "centre_eV": -6.71, "lower_mark_eV": -6.9, "upper_mark_eV": -6.2}, "H 1s": {"electrons_per_atom": 1.6, "centre_eV": -1.04, "lower_mark_eV": -4.6, "upper_mark_eV": -0.2}}, "shares_within_0.3_eV_of_the_valence_band_top_percent": {"H 1s": 87, "Cd 4d": 5, "the rest": 8}, "shares_within_0.3_eV_of_the_conduction_band_bottom_percent": {"H 1s": 6, "the rest": 94}, "shares_of_the_highest_filled_state_percent": {"H 1s": 89, "Cd 4d": 5, "the rest": 6}, "shares_of_the_lowest_empty_state_percent": {"H 1s": 5, "the rest": 95}}, "structure": {"cell": {"a": 8.321, "b": 6.248, "c": 11.015}, "sites": [["Rb", "4c", 0.0155, 0.25, 0.1899], ["Rb", "4c", 0.3381, 0.25, 0.9084], ["Cd", "4c", 0.2646, 0.25, 0.5811], ["H", "4c", 0.193, 0.25, 0.4232], ["H", "4c", 0.4828, 0.25, 0.59], ["H", "8d", 0.1835, 0.0106, 0.6538]], "relaxed_in": "r²SCAN", "starting_structure": "a guess, made by putting other elements into another crystal's structure, and relaxing or resizing it with learned potentials"}, "ground_state": {"method": "r²SCAN", "program": "our DFT code", "energy_above_hull_meV_per_atom": 0, "magnetic_order": "none"}, "notes_on_the_results": {"notes": ["The highest energy at which Rb 4p holds most of the states is −9.75 eV, and the next band begins 2.80 eV above that.", "The rest of the states lies in shells that aren't named, such as most elements' outer s, or in no orbital, as between the atoms. At the conduction-band bottom it is so large that the named shells are a poor description. Most metals' empty p shells aren't projected on, so their neighbours' counts and shares take in part of that weight."]}, "run_times": {"this_property": ["Our DFT code, r²SCAN single point with density of states (28 atoms, 36 k-points, 315-point k-mesh for the density of states): 28 s on 16 vCPUs (Intel Xeon)."]}}